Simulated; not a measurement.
{"formula": "Bi6WO12", "space_group": "R-3", "property": "point defect", "of": {"defect": "interstitial O"}, "method": {"name": "HSE06 supercell at one k-point, with the atoms held where r²SCAN+rVV10 left them after a search in PBEsol, and corrected for its size", "program": "VASP 6.6.1, with our DFT code for the band gap and the permittivities, and pydefect 0.10.1 for the correction"}, "notes": ["Charges from +2 to −2 were calculated, in a supercell of 76 atoms whose images lie 10.4 Å apart. There, at one mean-value k-point, away from Γ, VASP relaxed 18 defect structures with PBEsol, and then, with r²SCAN+rVV10, the best at each charge that the defect held. A relaxation stops, often at its first step in the second functional, once it is predicted to gain under 4 meV more in the first or 8 meV in the second, and that gain is counted. One that runs out of steps may have up to 50 meV left. The size correction (after Kumagai and Oba) uses a static permittivity of 37 to 82 by axis.", "Each charge's spin was chosen at a k-point that splits degenerate levels, and in PBEsol unless another came close there, so a higher one may be the true one. Only its likeliest places were calculated, so a lower one may have been missed. Only the nearest neighbours are listed, so longer bonds may be left out.", "In such a compound of Bi and W, HSE06's gap may be too wide as well as too narrow, and the levels' depths err with it.", "The remaining notes are on the crystal's structure and ground state.", "Without spin–orbit coupling, a wide gap in r²SCAN+rVV10 of an oxide of Bi is typically within about 10% of the measured edge of absorption.", "With spin–orbit coupling a gap in r²SCAN+rVV10 is usually too narrow, so it needn't be nearer the real one than the gap without."], "caution": "Some of these results are doubtful; see the notes after them.", "structure": {"cell": {"a": 10.357, "c": 9.315}, "sites": [["Bi", "18f", 0.0474, 0.2407, 0.6582], ["W", "3a", 0, 0, 0], ["O", "18f", 0.0423, 0.1704, 0.8835], ["O", "18f", 0.0398, 0.2012, 0.3869]], "relaxed_in": "r²SCAN+rVV10", "starting_structure": "a calculated one from the Alexandria database"}, "values": {"host_band_gap_eV": 3.33, "stable_charges": [2, 0, -1, -2], "further_charges_may_be_stable": true, "transition_levels": [{"charges": "+2/0", "above_valence_band_eV": 0.52, "below_conduction_band_eV": 2.81}, {"charges": "0/-1", "above_valence_band_eV": 1.02, "below_conduction_band_eV": 2.3}, {"charges": "-1/-2", "above_valence_band_eV": 1.77, "below_conduction_band_eV": 1.56}]}, "ground_state": {"method": "r²SCAN+rVV10", "program": "our DFT code", "energy_above_hull_meV_per_atom": 16, "magnetic_order": "none"}, "notes_on_the_results": {"notes": ["VASP then ran HSE06 on six of the defect's structures and on the perfect cell, with the atoms held. Those are the states that were stable in r²SCAN or might become so, and the hybrid hasn't tested any other charge. The valence-band top is the perfect cell's highest level, moved by r²SCAN's step from its k-point to the true top, and the gap of 3.3 eV is HSE06's by our DFT code. These values leave out spin–orbit coupling, which narrows the ground state's gap by 0.53 eV.", "As the Fermi level rises through the gap, the defect's charge goes from +2 to 0, then −1, then −2. (+2/0) lies 0.52 eV above the valence-band top and 2.81 eV below the conduction-band bottom. It takes more than one electron at once, but there the charge +1 lies 0.09 eV higher, so near that a negative U isn't shown. (0/−1) lies 1.02 eV above the valence-band top and 2.30 eV below the conduction-band bottom. (−1/−2) lies 1.77 eV above the valence-band top and 1.56 eV below the conduction-band bottom.", "Counting from the valence-band top, the study from r²SCAN+rVV10's energies, in the same gap, has (+2/0) at 0.38 eV; (0/−1) at 1.03 eV; (−1/−2) at 1.81 eV.", "At a charge of −2, it has 3 Bi at 2.19 to 2.24 Å and 4 O at 2.52 to 2.64 Å. At a charge of −1, with one unpaired electron and 69% of the atoms' spin on four O and one Bi, it has 3 Bi at 2.10 to 2.14 Å and 3 O at 2.49 Å. At a charge of 0, it has 3 Bi at 2.09 to 2.16 Å and 3 O at 2.51 Å. At a charge of +2, it has 1 O at 1.42 Å.", "At a charge of +1, HSE06 leaves a force of 1.8 eV/Å, net of any in the perfect cell, on an atom of a localised state that misses being stable by 0.09 eV, so that state might gain up to some tenths of an eV by relaxing."], "on_the_method": {"known_error": "This sort of defect wasn't checked systematically, but donors' levels deeper than 0.1 eV were 0.3 eV from measured ones on average, and anion vacancies' 0.5 eV."}}, "run_times": {"this_property": ["Our DFT code, r²SCAN single point, 2 runs (19 atoms): 6 s (54 k-points) and 16 s (162 k-points) on 4 vCPUs (Intel Xeon 6975P-C).", "Our DFT code, r²SCAN single point with band energies, 3 runs (19 atoms): from 12 s (54 k-points, bands at 40 k-points) to 15 s (54 k-points, bands at 47 k-points) on 4 vCPUs, summing to 39 s.", "Our DFT code, HSE06 single point with band energies (19 atoms, 54 k-points, bands at 3 k-points): 2.0 min on 16 vCPUs (AMD EPYC).", "Our DFT code, r²SCAN DFPT Γ-point phonons, permittivity and Born charges with their ground state (19 atoms, 4×4×4 k-mesh, further k-points of its own for the field's response): 67 s on 16 vCPUs (AMD EPYC).", "pydefect, finite-size charge corrections, 29 runs: 2 to 8 s each on 4 vCPUs (AMD EPYC), summing to 1.8 min.", "Its runs, timed or not, include those on the perfect crystal, and the semilocal search for the defect's structures."]}}